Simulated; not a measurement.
{"formula": "CsYbF3", "space_group": "Pm-3m", "property": "surface energy and work function", "of": {"face": "(1 0 0)", "termination": "half a plane of CsF, with YbF2 at 2.30 Å beneath it as cut"}, "method": {"name": "r²SCAN on a slab", "program": "dft", "known_error": "In our r²SCAN tests, work functions were 0.2 eV too low on average and up to 0.7 (37 faces of 16 crystals), and five elements' mean surface energies within 21% of measurement; compounds' are untested."}, "notes": ["The surface stress is rough: in our test on one face of a metal, it went from 0.8 to 1.9 N/m with the mesh and the thickness.", "The cut leaves half of one plane on each side, and a face that ends in a whole plane can have very different values.", "The cut breaks 28.5 Cs–F (3.25 Å) and 4.7 Yb–F (2.30 Å) bonds per nm², for the two new faces together.", "The slab is bare and stoichiometric. A learned potential (PET-OMat) chose its cut, and r²SCAN relaxed it from the crystal's own positions, with its middle held. A reconstruction may have been missed, and no other thickness was tried.", "The values leave out spin–orbit coupling.", "The remaining notes are on the crystal's structure and ground state.", "r²SCAN binds trivalent Yb too weakly, by about 0.6 eV for each Yb atom beyond its usual error, and divalent YbCl₂ by 0.4, in our tests against measurement."], "caution": "Some of these results are doubtful; see the notes after them.", "structure": {"cell": {"a": 4.591}, "sites": [["Cs", "1a", 0, 0, 0], ["Yb", "1b", 0.5, 0.5, 0.5], ["F", "3c", 0, 0.5, 0.5]], "relaxed_in": "r²SCAN", "starting_structure": "a calculated one from the Materials Project", "slab": {"atoms": 30, "thickness_A": 13.8, "surface_cell": {"a": 6.49, "b": 6.49, "gamma": 90.0}}}, "values": {"surface_energy_J_per_m2": null, "work_function_eV": 1.84, "tensile_surface_stress_averaged_over_directions_N_per_m": 1.3, "outer_atoms_move_out_from_slab_middle_A": {"Cs": 0.11, "F": -0.09}}, "ground_state": {"method": "r²SCAN", "program": "dft", "energy_above_hull_meV_per_atom": 4, "magnetic_order": "none"}, "notes_on_the_results": {"notes": ["Those differ slightly, which adds to the error of any difference between the runs, and can by itself fail a check.", "Relaxed in a learned potential, the crystal would itself distort in this face's cell. That may have lowered the surface energy by up to 0.47 J/m², so it isn't given as a value. The slab's free planes may have distorted too, so its other values are less sure.", "The remaining notes are on the crystal's structure and ground state.", "r²SCAN puts ytterbium's filled 4f states too high, which often closes a gap. In that functional the crystal's electrons nearly fill whole bands, so the real one may well be a semiconductor.", "Spin–orbit coupling takes the ground state's density of states at the Fermi level from 0.28 to 0.00 per eV per atom."]}, "run_times": {"this_property": ["The learned potential PET-OMat, first guess at the structure, which DFT may not use (5 atoms): 8 s on 4 vCPUs (Intel Xeon).", "The learned potential PET-OMat, screening and relaxations of candidate slabs, 3 runs (at most 112 atoms): from 97 s (1 face) to 4.8 min (7 faces) on 16 vCPUs, summing to 9.0 min.", "r²SCAN relaxation in a fixed cell, 6 runs (cell with vacuum): from 48 s (30 atoms, 36 k-points, 6 steps) to 3.6 min (60 atoms, 24 k-points, 11 steps) on 16 vCPUs, summing to 11 min.", "r²SCAN single point, 9 runs: from 8 s (10 atoms, 1,215 k-points) to 2.0 min (50 atoms, 60 k-points, cell with vacuum) on 16 vCPUs (AMD EPYC), summing to 7.7 min.", "r²SCAN single point, 2 runs (5 atoms): 30 s (2,025 k-points) and 36 s (2,160 k-points) on 4 vCPUs (AMD EPYC).", "r²SCAN single point (30 atoms, 81 k-points, cell with vacuum): 7.5 min on 16 vCPUs (AMD EPYC).", "Together these used 9.5 vCPU-hours.", "These runs were for 6 cuts of its faces together."]}}